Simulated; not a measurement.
{"formula": "Li2SnF6", "space_group": "P4_2/mnm", "property": "Seebeck coefficient against doping and temperature", "of": {"carriers": "electrons"}, "method": {"name": "Boltzmann equation at a constant relaxation time, on r²SCAN's bands with spin–orbit coupling", "program": "The DFT code and BoltzTraP2 26.3.1", "known_error": "In our only tests with gaps over 1 eV in r²SCAN, on three oxides and TiCoSb, whose gaps reach 2.2 eV, it fell short of all 14 measured coefficients, typically by a third. Our checks add no k-points between the lines that a note describes, so a value can occasionally be off by several times what they show, above all where many bands cross near an edge, as in a supercell."}, "notes": ["Each mass is that of one parabolic band with as many electrons and the same conductivity or Seebeck coefficient.", "The values without an axis are for grains of all orientations side by side.", "While one sign of carrier conducts, the coefficient depends on how the relaxation time changes with energy, and not on its length. The second set of values has scattering in proportion to the density of states, which in doped crystals missed measurements by more, nearly always falling short, and sometimes had the wrong sign.", "The highest power factor is sought among the dopings of 10¹⁷ to 10²¹ per cm³ that give the coefficient the carriers' own sign, and leave the Fermi level within 0.5 eV of the gap.", "Doping only moves the Fermi level in the static crystal's bands, which is crude at 10²¹ per cm³. Phonon drag and polarons are left out, and whether the crystal can be so doped or so heated isn't calculated.", "The remaining notes are on the crystal's structure and ground state.", "The gap of a halide in r²SCAN is typically 25 to 35% too narrow, by our tests."], "structure": {"cell": {"a": 4.695, "c": 9.132}, "sites": [["Li", "4e", 0, 0, 0.3387], ["Sn", "2a", 0, 0, 0], ["F", "4f", 0.2982, 0.2982, 0], ["F", "8j", 0.3021, 0.3021, 0.3387]], "relaxed_in": "r²SCAN", "starting_structure": "a calculated one from the Materials Cloud three-dimensional crystals database, as copied in the data set Massive Atomic Diversity"}, "values": {"net_doping_per_cm3": [1e+18, 1e+19, 1e+20, 1e+21], "seebeck_coefficient_microvolt_per_K": {"300 K": [-463, -268, -102, -26], "600 K": [-554, -357, -172, -48], "900 K": [-608, -410, -219, -70]}, "seebeck_coefficient_with_scattering_by_density_of_states_microvolt_per_K": {"300 K": [-418, -225, -70, -10], "600 K": [-505, -308, -128, -18], "900 K": [-555, -358, -169, -28]}, "seebeck_coefficient_by_axis_microvolt_per_K": {"a": {"300 K": [-463, -268, -102, -24], "600 K": [-554, -357, -172, -49], "900 K": [-608, -410, -219, -72]}, "c": {"300 K": [-463, -269, -103, -28], "600 K": [-554, -357, -172, null], "900 K": [-608, -410, -219, null]}}, "conductivity_over_relaxation_time_1e18_per_ohm_m_s": {"300 K": [0.035, 0.35, 3.4, 28], "600 K": [0.033, 0.33, 3.2, 27], "900 K": [0.032, 0.32, 3.1, 26]}, "conductivity_over_relaxation_time_by_axis_1e18_per_ohm_m_s": {"a": {"300 K": [0.034, 0.34, 3.3, 27], "600 K": [0.033, 0.33, 3.2, 26], "900 K": [0.031, 0.31, 3.1, 25]}, "c": {"300 K": [0.036, 0.36, 3.4, 29], "600 K": [0.034, 0.34, 3.3, 28], "900 K": [0.033, 0.33, 3.2, 27]}}, "fermi_level_above_the_conduction_band_bottom_eV": {"300 K": [-0.07, -0.01, 0.09, 0.41], "600 K": [-0.2, -0.08, 0.07, 0.4], "900 K": [-0.36, -0.18, 0.03, 0.38]}, "conductivity_mass_in_electron_masses": {"300 K": [0.81, 0.81, 0.84, 1.0], "600 K": [0.85, 0.85, 0.87, 1.1], "900 K": [0.89, 0.89, 0.91, 1.1]}, "seebeck_mass_in_electron_masses": {"300 K": [0.79, 0.79, 0.8, 0.85], "600 K": [0.8, 0.8, 0.81, 0.81], "900 K": [0.81, 0.81, 0.81, 0.8]}, "highest_power_factor_over_relaxation_time_1e10_W_per_m_K2_s": {"300 K": null, "600 K": 9.9, "900 K": 17}, "doping_at_that_power_factor_per_cm3": {"300 K": null, "600 K": 2e+20, "900 K": 3e+20}, "seebeck_coefficient_at_that_power_factor_microvolt_per_K": {"300 K": null, "600 K": -135, "900 K": -143}, "gap_of_these_bands_eV": 6.22}, "ground_state": {"method": "r²SCAN", "program": "dft", "energy_above_hull_meV_per_atom": 10, "magnetic_order": "none"}, "notes_on_the_results": {"notes": ["The bands have a gap of 6.22 eV, against a gap of 6.22 eV without spin–orbit coupling.", "Within 0.3 eV of their bottom, the conduction bands have minima at Γ (one valley).", "The sums count the calculated bands' states within 1.2 eV of the band edges, with BoltzTraP2's limit on the Fermi function's argument (fd._FD_XMAX) set to 60. For the second set, our script finds the mean squared velocity at each energy in bins of 0.005 meV, on up to eight randomly shifted k-meshes.", "BoltzTraP2 interpolated the bands from 167 k-points that symmetry leaves distinct, and misses further points near the edges by about 1 meV. The crystal's lattice planes lie up to 9.1 Å apart, so each k-point near a band edge was put on a line of 12 across the zone, at right angles to those planes. As a check, the sums were repeated with lines of half as many, and with a Fourier series that is smoother from one line to the next, each time with other random shifts. That changes the given tables of Seebeck coefficients and conductivities by 5% or less, with a coefficient's size taken as at least 86 μV/K and at most 500. Any that it changes by over 5%, or doesn't give, is null, as is an axis's coefficient wherever its conductivity is. So is any mass or power factor that rests on one, or itself changes by over 10%, or whose best doping isn't settled.", "The remaining notes are on the crystal's structure and ground state.", "The crystal lies 10 meV per atom above another structure of this formula, one from the Materials Project in space group P-31m."]}, "run_times": {"this_property": ["r²SCAN+SOC single point with band energies, 3 runs (18 atoms, 75 k-points): from 8 s (bands at 3 k-points) to 21 s (bands at 43 k-points) on 16 vCPUs (Intel Xeon), summing to 41 s.", "r²SCAN+SOC single point with band energies (18 atoms, 75 k-points, bands at 117 k-points): 54 s on 16 vCPUs (Intel Xeon).", "BoltzTraP2, band interpolation and Boltzmann transport, 3 runs (18 atoms, 22 bands): from 24 s to 24 s (both of those: 167 irreducible k-points) on 4 vCPUs (AMD EPYC), summing to 72 s.", "BoltzTraP2, band interpolation and search for valleys (18 atoms, 22 bands, 56 irreducible k-points): 2 s on 4 vCPUs (AMD EPYC).", "Together these used 30 vCPU-minutes."]}}